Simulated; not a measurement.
{"formula": "CdPuF5", "space_group": "C2/c", "property": "magnetic ground state among collinear orders", "method": {"name": "r²SCAN", "program": "dft", "known_error": "On compounds of Ce, Yb and the actinides in our tests, it told rightly whether a magnet has a net moment or is an antiferromagnet in 29 of 41, and gave moments to 30 of 43 that have no magnetic order."}, "notes": ["The moments are spins alone, and a site's is that within a sphere whose radius is about 0.4 of its atom's shortest bond.", "The values with spin–orbit coupling rest on a further run, with no atom moved and the spins started along c. All the others leave it out. A small change in an actinide's spin doesn't show that the coupling matters little.", "A partly filled 5f shell has several states in r²SCAN, and a calculation can end in one that is up to 0.1 eV per atom above the lowest, with another gap and another ranking of the magnetic orders.", "The moments on plutonium are the spins alone, without the orbital moment, which opposes the spin and is usually as large or larger. The real moments on plutonium, and their order, may be quite different, or they may vanish. With five 5f electrons plutonium's real moment is about 1 μB at most, and with six it is zero, so a larger spin here doesn't mean a larger real moment.", "r²SCAN puts the filled 5f levels of plutonium too high and the empty ones too low, so the real gap may be much wider than r²SCAN's, as it was by 1.5 to 2 eV in our tests of three dioxides.", "With spin–orbit coupling a gap in r²SCAN is usually too narrow, so it needn't be nearer the real one than the gap without."], "caution": "Some of these results are doubtful; see the notes after them.", "values": {"magnetic_order": "ferromagnetic", "kind_of_order_is_decided_in_this_method": false, "net_moment_μB_per_formula_unit": 5.0, "magnetisation_T": 0.46, "site_moments_μB": {"Pu": 4.34}, "with_spin_orbit": {"sizes_of_spin_moments_μB": {"Pu": 4.19}, "net_spin_moment_μB_per_formula_unit": 4.86}, "without_it_on_the_same_k_points": {"sizes_of_spin_moments_μB": {"Pu": 4.34}, "net_spin_moment_μB_per_formula_unit": 5.0}, "list_of_orders": [{"order": "parallel spins", "energy_meV_per_magnetic_atom": 0}, {"order": "spins opposed in half of the Pu–Pu pairs at 4.08 Å, half at 5.67 Å and none at 6.00 Å", "energy_meV_per_magnetic_atom": 0.2}, {"order": "spins opposed in none of the Pu–Pu pairs at 4.08 Å, half at 5.67 Å and half at 6.00 Å", "energy_meV_per_magnetic_atom": 0.2}, {"order": "spins opposed in half of the Pu–Pu pairs at 4.08 Å, none at 5.67 Å and half at 6.00 Å", "energy_meV_per_magnetic_atom": 0.2}, {"order": "spins opposed in all of the Pu–Pu pairs at 4.08 Å, all at 5.67 Å and none at 6.00 Å", "energy_meV_per_magnetic_atom": 0.3}]}, "structure": {"cell": {"a": 9.637, "b": 7.137, "c": 8.069, "beta": 114.35}, "sites": [["Cd", "4a", 0, 0, 0], ["Pu", "4e", 0, 0.4563, 0.25], ["F", "4e", 0, 0.1231, 0.25], ["F", "8f", 0.0083, 0.319, 0.9701], ["F", "8f", 0.2467, 0.0239, 0.6296]], "relaxed_in": "r²SCAN", "starting_structure": "a calculated one from the Alexandria database"}, "ground_state": {"method": "r²SCAN", "program": "dft", "energy_above_hull_meV_per_atom": 125}, "notes_on_the_results": {"notes": ["By their coarse meshes of k-points, the list's energies can be several meV off.", "The lowest orders that were compared lie within 1 meV per magnetic atom of each other, so in this method the crystal would order only below about 10 K, if at all, unless other pairs of spins couple more strongly.", "The magnetic order is undecided, since the lowest states are too close to rank with confidence. One of them has opposed spins and no net moment, and the values are for another.", "This is the lowest state found from ten collinear starts. The list's distances and energies, per Pu, are from rougher runs with fewer k-points, on the structure relaxed from parallel spins. The gap depends on the order: in r²SCAN and on the same k-points, another state, with opposed spins and no net moment, has a gap that is 0.08 eV wider. The list leaves out further states, from +0.2 up."]}}